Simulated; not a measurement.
{"material": "amorphous Hf₀.₈La₀.₂O₁.₉ on Si₃Ge", "family": "amorphous insulators on silicon, germanium and other cubic channels", "design": {"channel": "Si3Ge", "host": "Hf", "guest": "La", "share": 0.2, "nitrogen": 0}, "what": "one cell of amorphous Hf₀.₈La₀.₂O₁.₉", "formula": "Hf24La6O57", "method": "Quenched from the melt with the learned potential PET-MAD, which also gave the vibrations, and relaxed with its cell in r²SCAN (our DFT code). The gap with vibrations is from one snapshot, so its difference from the gap at rest is noisy. A gap is at Γ. It passes over one filled level for every 20 anions, and up to as many empty ones that are spread over fewer than ten atoms. The optical permittivity is from r²SCAN in VASP.", "check_against_measurements": {"summary": "This method failed its check, against internal photoemission from one group on 12 channels and photoemission from seven groups on silicon. Between channels, a change in the insulator's conduction edge over the channel's valence edge was 0.68 eV off (root mean square), where 0.5 was allowed and predicting no change gives 0.70. A change of insulator was 0.69 eV off for electrons, against 0.64, and 0.87 for holes, against 0.92. Without silica, both were about twice as far off as predicting no change. Against internal photoemission, the conduction edges of insulators other than silica lay 0.5 eV too low on silicon, on average, and 0.5 eV too high on germanium. Barriers for holes were 0.7 eV too high on average, and Al₂O₃'s and HfO₂'s on silicon 0.9 to 2.3 eV too high. Nine of the alloy channels weren't compared, SiGe among them. The channel's gap, which the barrier for electrons subtracts, is unchecked, as are the density, the permittivity and the bonds.", "properties": {}}, "caveats": ["By our own rule, a cell is partly crystallised if its cations' strongest Bragg peak is over half a perfect crystal's. Glassy ones have 0.15 to 0.4 of it, and some lie between.", "The hybrid's gaps of these glasses can miss those of real films by about 2 eV either way. Silica's is 9.9 eV against a measured 8.9 (Afanas'ev and Stesmans, 2000)."], "quench_ps": 14.4, "partly_crystallised": false, "density_g_cm3": 8.149, "optical_permittivity_zz": 4.016, "gap_ev": {"r2scan": 4.515, "hse06": 5.625, "dielectric_dependent_pbe0": 6.366, "dielectric_dependent_pbe0_with_vibrations": 6.185}, "cations": {"Hf": {"anions_around": 6.25, "median_bond_angstrom": 2.101}, "La": {"anions_around": 6.5, "median_bond_angstrom": 2.481}}, "largest_force_left_ev_angstrom": 0.022, "structure_from_learned_potential": {"lattice_angstrom": [[10.729, 0.0, 0.0], [0.0, 10.729, 0.0], [0.0, 0.0, 10.729]], "sites_fractional": [["O", 0.218, 0.702, 0.6933], ["O", 0.6434, 0.8319, 0.8943], ["O", 0.3758, 0.0002, 0.9557], ["Hf", 0.6178, 0.5804, 0.648], ["O", 0.1263, 0.2341, 0.0484], ["Hf", 0.3925, 0.7676, 0.6594], ["O", 0.468, 0.6221, 0.3142], ["O", 0.9374, 0.1344, 0.7355], ["O", 0.3197, 0.4655, 0.7886], ["Hf", 0.023, 0.2048, 0.8947], ["O", 0.1062, 0.3362, 0.5931], ["O", 0.9957, 0.797, 0.7994], ["O", 0.6128, 0.1176, 0.3923], ["Hf", 0.4467, 0.5268, 0.9188], ["O", 0.6981, 0.5491, 0.476], ["Hf", 0.2801, 0.0527, 0.7928], ["O", 0.8235, 0.0177, 0.2309], ["O", 0.3067, 0.8339, 0.4982], ["Hf", 0.0974, 0.4628, 0.4337], ["Hf", 0.7898, 0.413, 0.3448], ["O", 0.9647, 0.3159, 0.3971], ["O", 0.2002, 0.154, 0.2685], ["O", 0.1325, 0.6996, 0.0054], ["O", 0.5892, 0.7779, 0.6565], ["O", 0.6215, 0.8582, 0.1366], ["La", 0.0809, 0.5711, 0.8227], ["O", 0.0312, 0.5864, 0.5767], ["Hf", 0.6201, 0.9535, 0.7405], ["O", 0.2849, 0.4381, 0.4972], ["O", 0.5239, 0.4023, 0.608], ["O", 0.4119, 0.0421, 0.2801], ["Hf", 0.5096, 0.1899, 0.9498], ["O", 0.6415, 0.0685, 0.8937], ["Hf", 0.4546, 0.4738, 0.4269], ["O", 0.6197, 0.5544, 0.832], ["O", 0.4097, 0.7144, 0.8554], ["O", 0.4144, 0.1997, 0.7898], ["O", 0.3934, 0.3506, 0.282], ["La", 0.7649, 0.9719, 0.4304], ["O", 0.8802, 0.6075, 0.9311], ["O", 0.9705, 0.8265, 0.5254], ["La", 0.9827, 0.1669, 0.2168], ["Hf", 0.5964, 0.2362, 0.5419], ["La", 0.7748, 0.4359, 0.003], ["O", 0.6632, 0.0862, 0.6223], ["O", 0.9552, 0.0709, 0.5047], ["O", 0.7432, 0.7657, 0.3725], ["Hf", 0.3011, 0.3304, 0.6645], ["Hf", 0.0485, 0.8611, 0.9881], ["O", 0.8023, 0.6421, 0.6762], ["Hf", 0.9866, 0.9588, 0.6851], ["Hf", 0.289, 0.0248, 0.1367], ["Hf", 0.2525, 0.3298, 0.154], ["O", 0.4246, 0.9527, 0.7091], ["O", 0.6013, 0.3474, 0.3707], ["Hf", 0.4822, 0.8187, 0.9998], ["O", 0.9613, 0.3746, 0.8703], ["Hf", 0.7474, 0.004, 0.0618], ["Hf", 0.1422, 0.7437, 0.5309], ["O", 0.8904, 0.1246, 0.0069], ["La", 0.2607, 0.6489, 0.1843], ["Hf", 0.8068, 0.7476, 0.8392], ["Hf", 0.516, 0.1999, 0.2554], ["Hf", 0.8573, 0.6632, 0.4963], ["O", 0.3087, 0.4746, 0.0473], ["O", 0.6228, 0.1514, 0.1133], ["O", 0.8639, 0.8622, 0.9996], ["Hf", 0.9437, 0.2408, 0.5758], ["O", 0.1719, 0.9837, 0.6432], ["La", 0.2795, 0.0511, 0.4533], ["O", 0.7748, 0.3107, 0.5433], ["O", 0.5521, 0.3674, 0.966], ["O", 0.3484, 0.8436, 0.1353], ["O", 0.187, 0.2164, 0.7783], ["Hf", 0.6228, 0.6911, 0.2379], ["O", 0.1142, 0.9533, 0.1366], ["O", 0.3963, 0.2036, 0.5427], ["O", 0.1667, 0.6438, 0.3804], ["O", 0.5056, 0.6456, 0.0685], ["O", 0.3836, 0.1957, 0.0922], ["O", 0.9227, 0.5468, 0.369], ["O", 0.1436, 0.4388, 0.2512], ["O", 0.4499, 0.6165, 0.5657], ["O", 0.829, 0.3257, 0.1874], ["O", 0.8025, 0.9044, 0.7091], ["O", 0.7204, 0.5428, 0.2026], ["O", 0.1091, 0.004, 0.8766]]}, "structure_after_r2scan": {"lattice_angstrom": [[10.633, -0.128, -0.059], [-0.128, 10.76, 0.028], [-0.059, 0.028, 10.74]], "sites_fractional": [["O", 0.22, 0.7045, 0.6948], ["O", 0.6399, 0.8559, 0.9082], ["O", 0.3817, 0.0099, 0.9518], ["Hf", 0.6207, 0.5761, 0.6512], ["O", 0.1411, 0.2118, 0.0502], ["Hf", 0.3986, 0.7639, 0.6628], ["O", 0.467, 0.6206, 0.3157], ["O", 0.9447, 0.1332, 0.7342], ["O", 0.3271, 0.4666, 0.7887], ["Hf", 0.0282, 0.2003, 0.8964], ["O", 0.1055, 0.3415, 0.5979], ["O", 0.99, 0.7955, 0.7995], ["O", 0.5959, 0.1106, 0.3956], ["Hf", 0.4482, 0.5305, 0.9233], ["O", 0.6933, 0.5471, 0.4752], ["Hf", 0.2822, 0.0512, 0.7863], ["O", 0.8166, 0.0154, 0.227], ["O", 0.3152, 0.83, 0.4999], ["Hf", 0.0998, 0.4659, 0.4352], ["Hf", 0.7917, 0.4103, 0.3445], ["O", 0.9671, 0.3165, 0.3971], ["O", 0.2005, 0.1513, 0.2738], ["O", 0.1246, 0.6967, 0.0069], ["O", 0.5972, 0.7749, 0.6751], ["O", 0.6147, 0.8569, 0.1446], ["La", 0.0728, 0.5749, 0.8209], ["O", 0.0327, 0.5889, 0.5764], ["Hf", 0.6223, 0.9629, 0.7442], ["O", 0.2884, 0.4404, 0.4955], ["O", 0.528, 0.4007, 0.6118], ["O", 0.4085, 0.0397, 0.2635], ["Hf", 0.5107, 0.1928, 0.9463], ["O", 0.6512, 0.088, 0.885], ["Hf", 0.4607, 0.473, 0.4273], ["O", 0.6286, 0.5747, 0.8405], ["O", 0.4096, 0.7166, 0.8599], ["O", 0.4193, 0.2011, 0.7831], ["O", 0.3957, 0.35, 0.2818], ["La", 0.7578, 0.9691, 0.4249], ["O", 0.876, 0.608, 0.9283], ["O", 0.9681, 0.8264, 0.5258], ["La", 0.9817, 0.1591, 0.2193], ["Hf", 0.5951, 0.2338, 0.5416], ["La", 0.7797, 0.4342, 0.0071], ["O", 0.6697, 0.0868, 0.6179], ["O", 0.9472, 0.0706, 0.5003], ["O", 0.7428, 0.7625, 0.3724], ["Hf", 0.303, 0.3324, 0.665], ["Hf", 0.0426, 0.8566, 0.9866], ["O", 0.8057, 0.6398, 0.6746], ["Hf", 0.9848, 0.9556, 0.6841], ["Hf", 0.2756, 0.035, 0.1271], ["Hf", 0.2541, 0.3326, 0.1553], ["O", 0.4279, 0.9522, 0.7043], ["O", 0.6034, 0.3415, 0.3716], ["Hf", 0.4743, 0.8237, 0.0063], ["O", 0.9708, 0.3713, 0.8875], ["Hf", 0.7438, 0.9993, 0.0532], ["Hf", 0.1434, 0.7483, 0.5333], ["O", 0.894, 0.1166, 0.0049], ["La", 0.2556, 0.6496, 0.1841], ["Hf", 0.789, 0.7432, 0.8388], ["Hf", 0.5163, 0.1988, 0.2498], ["Hf", 0.857, 0.6618, 0.4947], ["O", 0.3071, 0.4763, 0.0472], ["O", 0.6215, 0.1464, 0.1093], ["O", 0.8577, 0.8534, 0.0006], ["Hf", 0.944, 0.2385, 0.5732], ["O", 0.1713, 0.9791, 0.6357], ["La", 0.295, 0.044, 0.4479], ["O", 0.7769, 0.3128, 0.5439], ["O", 0.555, 0.3728, 0.9608], ["O", 0.3305, 0.8494, 0.1245], ["O", 0.1905, 0.2138, 0.7781], ["Hf", 0.6223, 0.6873, 0.2367], ["O", 0.1009, 0.9547, 0.1361], ["O", 0.3943, 0.2067, 0.5421], ["O", 0.1651, 0.6487, 0.3818], ["O", 0.4988, 0.6495, 0.0738], ["O", 0.3858, 0.205, 0.0901], ["O", 0.9231, 0.547, 0.3689], ["O", 0.1452, 0.4393, 0.2519], ["O", 0.456, 0.6168, 0.5673], ["O", 0.8275, 0.3207, 0.1901], ["O", 0.8006, 0.9047, 0.7159], ["O", 0.7194, 0.5394, 0.2021], ["O", 0.1151, 0.9985, 0.8754]]}, "run_times": ["r²SCAN and HSE06 on the channel's crystal in our DFT code (8 atoms): 120 s on 16 vCPUs (Intel Xeon).", "melt, quench and vibrations of the glass with PET-MAD, 6 runs (87 atoms): 775 to 842 s each on 4 vCPUs (Intel Xeon).", "r²SCAN relaxation of the glass in our DFT code, 6 runs (87 atoms): 113 to 552 s each on 16 vCPUs (AMD EPYC, Intel Xeon).", "levels of the glass in our DFT code, once with HSE06 and twice with dielectric-dependent PBE0, 6 runs (87 atoms): 281 to 565 s each on 16 vCPUs (AMD EPYC).", "melt and quench of the insulator on the channel with PET-MAD, 10 runs (220 atoms): 665 to 1,392 s each on 16 vCPUs (AMD EPYC, Intel Xeon).", "r²SCAN relaxation of the stack in our DFT code, 10 runs (220 atoms): 301 to 466 s each on 16 vCPUs (AMD EPYC, Intel Xeon)."]}